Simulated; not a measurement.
{"film": "Ir", "face": "Ir(111)", "precursor": "Ir(MeCp)(cod)", "co_reactants": ["O3"], "abbreviations": {"MeCpH": "1-methylcyclopentadiene, C6H8", "MeCp": "methylcyclopentadienyl, C6H7", "cod": "1,5-cyclooctadiene, C8H12"}, "about": "A calculated cycle of thermal atomic layer deposition (ALD), in growth on one face of the film itself, so it says nothing of nucleation on another material. Its values are calculated, and use a measurement only where they say so. The precursor and the process may never have been tried, and volatility wasn't calculated. * marks an adsorbed species, (g) a gas and (s) a solid. Formulas show which atoms are joined, and no multiple bonds.", "caveat": "In rev-vdW-DF2's tests of this slab with Cl, CO and an adatom, a finer k-mesh than the energies' moved an energy of adsorption by up to 0.02 eV (1.0%), a wider cell (where the site was the same) by 0.05 eV (2.3%), and more held layers by 0.06 eV (2.9%), where the percentages are of those energies' mean size.", "series": ["Thermal ALD on Ir(111) with O3, in which the metal's precursor changes", "Thermal ALD on Ir(111) from Ir(MeCp)(cod), in which the co-reactant changes", "Thermal ALD from Ir(MeCp)(cod) and O3, in which the film or its face changes"], "conditions": "Ir(MeCp)(cod) at 10 Pa for 2 s, then O3 at 100 Pa for 10 s, each followed by 5 s in vacuum.", "method": {"slab": "The slab was cut from the crystal at rev-vdW-DF2's lattice (a = 3.859 Å), and is 11.1 Å thick, with its lowest 67% of atoms held.", "dft": "Plane-wave PAW DFT in our DFT code. Each adsorbed fragment and each step was calculated alone on a slab about 11 to 14 Å wide. Learned potentials proposed poses and paths, and rev-vdW-DF2 gave the structures and the adsorbates' harmonic vibrations. r²SCAN+rVV10, optB88-vdW and RPBE are single points on those. optB88-vdW is close kin to rev-vdW-DF2, so their agreement shows little. RPBE has no dispersion, and can leave a molecule unbound on those structures, which acts as a false barrier to its landing, so its kinetics means little for bulky precursors.", "network": "The steps were listed by rule: the loss of each ligand, the scissions of small fragments, chosen transfers of H and of ligands, and the ways to volatile products. A step outside that list may be faster. A metal complex or silane that any of our cycles doses is taken only in the pose in which it lands, even where a step makes it on the face. Some have a form that is lower by 0.2 to about 2 eV, so such a step can be far too slow. A larger ligand breaks down only by the one or two routes that a rough search with the learned potential PET-MAD found easiest, and takes H in one order. That choice matters: for one Ru precursor, adding other cycles' carbon fragments cut the growth 7 to 600 times, and the precursor's own deposition thousands of times.", "rates": "Harmonic transition-state theory, on the adsorbates' own modes less a saddle's lowest, with those under 50 cm⁻¹ raised to that, and ideal gases with their full entropy. There's no tunnelling, and equivalent paths count once. Diffusion and a molecule's landing in its adsorbed state are assumed to have no barrier. An atom joins or leaves a solid, with no barrier, as a bare adatom. On a flat face a lone one usually lies well above the solid, so the last ligand may leave more easily at a real step or island. A metal atom can also do so with one of the face's O, as at a kink, and in a further run with one halogen. Either can give etching, which may or may not be real. Where DFT's layers of a compound film's own elements, or of Al or Zn, gather into islands, atoms also pass straight between those and the solids, which can speed etching as well as growth, though a step's values are a lone adatom's. Other atoms first have to leave theirs.", "simulation": "Our own mean-field rate equations, with 15 sites a nm² and nothing fitted to measurements, ran from the clean face for up to 100 cycles. Residues can go on building up for thousands, so even a growth that isn't marked as still changing may later fall, or stop. By-products never return, one with a metal, Si or B but no C or H leaves no faster than its vapour pressure in that functional allows (where it isn't also a reactant, and the calculated solids and 100 Pa of O2 can make it up; RPBE's is often many powers of ten above the others', and can give false etching), and the face keeps its structure. In a cycle, residues stay on top and block the face, and a solid that their chemical potentials favour is only noted. The precursor was also run by itself, on the steps that all its cycles on this face share, and once more with its metal's carbides, nitrides, oxides and phosphides free to grow and one atomic layer of the film within reach. Any carbon of its own can also become graphite, with no barrier, in a third such run, and in no other. In those three its own O, and its N except on a nitride, are crowded as its other fragments are. No other solid has a surface of its own, so the model can miss the growth of an oxide that ends a real window. The cycles ended sooner only where they repeated exactly, or were very slow to integrate. Any others are marked as still changing if their deposit varied by over 5% plus 0.005 atoms a nm² in the last 30, unless they swing. A swing's mean can depend on the time steps. Bare foreign adatoms that are under 1e-20 a site name no solid, unless the face also holds islands of them, or bare carbon chains.", "crowding": "A fragment's binding weakens as in DFT's layers of it, or of one with the same two or more atoms other than H, and steeply beyond the densest, which a small cell can make too sharp for a large ligand. Any other, and NH3, is raised by the layer's spreading pressure times its van der Waals footprint, and if it's volatile by at most its binding. Any attraction in DFT's layers is left out, unless single atoms gather into islands. A gas with a calculated vapour pressure counts as volatile above 1e-4 Pa, a sharp switch that can itself start or stop the growth. Only this cycle's own layers lend their curves, so another cycle on this face may crowd the same fragment differently. A molecule that may lie on top of the layer takes almost no room, so one that evaporates slowly can pile up past a layer. A metal complex's saddle is raised as its reactants are, and any other by the mean of its two sides. There are no hydrogen bonds between unlike species, so NH3 and H2O are hindered too much. In 5678 of our rev-vdW-DF2 calculations of a fragment or a saddle in a layer of another, made after this rule was chosen, the mean rise was 0.52 eV, and 0.80 eV by this rule, whose mean error was 0.50 eV (77% of the rises' mean size). 40% of those layers were of O, CO, Cl or F, and 75% on pure metals. A full layer can jam, since a step's products need their whole size in it, which can give a false lack of growth. Growth can be very sensitive to those sizes: making one residue 7% smaller cut one cycle's a hundredfold, and giving fragments that differ only in H their own sizes, in place of one, moved some onsets by over 200 K, in several functionals alike. The model also assumes that H crowds only H, that bare metal atoms crowd only each other, that a co-reactant's own O, N, halogen, Si, B, Al or Zn species crowd only each other (but for O beside a halide or oxide precursor), and that all the rest crowd each other. In DFT's layers those groups do crowd each other. The assumption stands in for a real layer's defects and for reactions on top of it, so the groups' amounts can add up to more than a real face holds. One further run has a single group. Where a layer was calculated in two cells, and its lone fragment binds more strongly in the wider one than in the narrower, that gain counts as part of the crowding here, also for the fragments that take its curve, and so isn't in the printed steps."}, "checks_against_measurements": ["This model missed our pass mark against published processes (70% of each outcome right, and temperatures within 50 K, better than guessing their median and 75% in order). So did an earlier version, whose cases guided its changes. It ran at its own doses, on flat faces, and is fitted to no case, but wasn't built blind to any. Growth counted, self-limited or not, at any temperature that the paper tried, unless one foreign solid stayed favoured. The figures are rev-vdW-DF2's. Its new cases are too few for a pass. Of 6 processes that grew the metal, it grew it in 3, but all of those are just old cases with one more dose. In 6 that grew an oxide or a nitride, it grew no metal, but nothing else either. For 7 precursors, its temperatures of decomposition were a mean 219 K from the published ones (42% of the absolute temperature; +162 K with its sign), or 120 K (23%; +40 K) if their carbon can become graphite, against 85 K for guessing their median. Many of the published ones are only upper bounds, and one is disputed. On the old cases, which are no test of the changes, it grew the metal in 19 of the 24 that did (RPBE in 4, and rev-vdW-DF2 in 2 if every adsorbate crowds every other), and wrongly in 3 of the 11 that didn't. It was off by 78 K (16%; +58 K) in 18 lowest reported temperatures of growth, against 47 K for guessing, and by 267 K (50%; +255 K) in 8 of decomposition, or 126 K (24%; +37 K) with graphite, against 86 K. Temperatures outside 50 to 650 °C count as those ends, and without graphite 9 of the 15 precursors didn't decompose below 650 °C. Most of the processes that grew the metal burn the ligands of Ru, Rh or Ir, and none confirms the model's growth from a chloride, or of a silicide or an aluminide.", "Against the tabulated enthalpies of 26 whole reactions of 12 precursors (halides, carbonyls and RuO₄), for each molecule of precursor, the mean absolute error was 1.57 eV (47% of the mean size) in rev-vdW-DF2, 1.59 (47%) in r²SCAN+rVV10, 1.94 (57%) in optB88-vdW and 1.76 (52%) in RPBE. Every one was too far uphill in every method, so the methods' spread doesn't show this error. VASP repeated three of them in all but RPBE, and was a further 0.05 to 0.36 eV uphill (2% to 13% of the error). In rev-vdW-DF2, 93 differences between them of over 0.3 eV (5.1 on average) were 15% off, and 95% had the right sign. So rev-vdW-DF2 missed our pass mark (0.5 eV and 15%). For 3 that burn two precursors' ligands, the mean absolute error was 5.53 eV (8.9% of the mean size) in rev-vdW-DF2, 4.46 (7.1%) in r²SCAN+rVV10, 5.67 (9.1%) in optB88-vdW and 4.88 (7.8%) in RPBE. So rev-vdW-DF2 missed our pass mark (the same).", "Against 15 barriers of small molecules on Ru, Rh, Ir and NiAl, derived from measurements (three are those of functionals that match molecular beams, one of them RPBE), the mean absolute error was 0.41 eV (46% of the mean size) in rev-vdW-DF2, 0.50 (55%) in r²SCAN+rVV10, 0.35 (39%) in optB88-vdW and 0.16 (18%) in RPBE. On average rev-vdW-DF2 put the 7 from the gas 0.56 eV (77%) too low, the 5 splittings on the surface 0.29 eV (31%) too low and the 3 recombinations 0.28 eV (22%) too high. In rev-vdW-DF2, 29 differences between them of over 0.2 eV (0.87 on average) were 58% off, and 86% had the right sign. So rev-vdW-DF2 missed our pass mark (0.2 eV and 25%, with differences under 50% off and 85% right in sign). RPBE met it. Trends between faces are barely tested. No measured case had a halogen, a precursor or a large ligand, or was on Mo or a silicide.", "Against 9 binding energies of H, O and small molecules on Ru, Rh and Ir, derived from measurements, the mean absolute error was 0.33 eV (29% of the mean size) in rev-vdW-DF2, 0.49 (43%) in r²SCAN+rVV10, 0.33 (29%) in optB88-vdW and 0.29 (25%) in RPBE. In rev-vdW-DF2, all of them were too strong. RPBE's error is mostly that of NH₃ and two alkanes, which it binds too weakly or not at all. In rev-vdW-DF2, 7 differences between them of over 0.2 eV (0.61 on average) were 25% off, and 100% had the right sign. So rev-vdW-DF2 missed our pass mark (0.2 eV and 25%, with differences under 50% off and 85% right in sign). Trends between faces are barely tested. No measured case had a halogen, a precursor or a large ligand, or was on Mo or a compound."], "this_network": {"fragments": 123, "steps": {"with a saddle": 206, "with no saddle on their lowest proposed path": 2, "with an estimated top": 7, "left out for want of a value": 1}, "layers": 12, "left_out": ["CH3CH* + O* → CH3C* + OH*"]}, "how_steps_are_given": "Each functional's list is the reaction energy and the barrier (electronic, in eV), and log10 of the rate constant per second at 200, 300 and 400 °C. All are for the bare face, and count from reactants that lie apart, so crowding changes them. A rate is the constant times each reactant's coverage, and a landing's is for one site at its dose's pressure. The bonds and the prefactor are rev-vdW-DF2's, and the prefactor goes with the electronic barrier at 300 °C. The lists of fastest steps rank only scissions, chosen transfers and desorption, and not additions or most other reverse steps, which may be faster.", "cycle": {"simulation": "rev-vdW-DF2's at 350 °C", "outcome": "self-limited growth", "its last cycle's balance for each Ir atom, to two figures, without traces but with side reactions, which an endless supply of gas can make huge": "1.2 Ir(MeCp)(cod)(g) + 3.4e+06 O3(g) → Ir(s) + 0.21 IrO3(g) + 16 CO2(g) + 0.49 CO(g) + 1.9 H2(g) + 5e+06 O2(g) + 9.5 H2O(g)", "route": "One closed route along that cycle's net flows, for one unit of Ir. Others run beside it, so its net reaction needn't be the balance.", "net": {"reaction": "Ir(MeCp)(cod)(g) + 75/2 O3(g) → Ir(s) + 14 CO2(g) + 75/2 O2(g) + 19/2 H2O(g)", "electronic energy, and free energy at 200, 300 and 400 °C with each gas at 1 bar, in eV": {"rev-vdW-DF2": [-127.19, -142.39, -145.69, -148.91], "r²SCAN+rVV10": [-144.88, -160.08, -163.38, -166.6], "optB88-vdW": [-129.15, -144.35, -147.65, -150.87], "RPBE": [-132.62, -147.82, -151.12, -154.34]}, "agreement": "The functionals agree on the sign at 300 °C, where they differ by up to 17.69 eV, or 12% of its mean size.", "by_other_methods": {"about": "Enthalpy at 298 K, partly from measurement. The gases and the solid's free atoms are in each method, in Gaussians, with rev-vdW-DF2's vibrations. The atoms condense by their elements' measured enthalpies of sublimation (CRC Handbook, 2000), and a compound forms from its elements in rev-vdW-DF2. It has no spin–orbit coupling, whose lowering of a heavy atom would put deposition further downhill. No rate or simulation uses it. Against the tabulated enthalpies of 12 reductions of gaseous halides and oxides by H₂, the mean absolute error was 0.46 eV (20% of the mean size) in ωB97M-V, 0.55 (23%) in ωB97M(2) and 0.35 (15%) in CCSD(T). So ωB97M-V missed our pass mark (0.5 eV and 15%). On the 26 reactions by which the slabs' methods were checked, the mean absolute error was 0.72 eV (21% of the mean size) in ωB97M-V, 0.85 (25%) in ωB97M(2) and 0.32 (9.4%) in CCSD(T). On the 3 that burn ligands, the mean absolute error was 1.68 eV (2.7% of the mean size) in ωB97M-V, 1.68 (2.7%) in ωB97M(2) and 0.32 (2.1%) in CCSD(T) (on the 1 that gave a value). No scored case had Rh or Ir.", "enthalpy_at_25_°C_eV": {"CCSD(T)": -140.7, "ωB97M-V": -151.94, "ωB97M(2)": -149.95}}}, "doses": [{"dose": "Ir(MeCp)(cod)", "sum": "Ir(MeCp)(cod)(g) + 35/6 O* → Ir(s) + CCHCHCHC* + 2 CCHCHC* + 1/3 CCHC* + 35/6 H2O(g)", "steps": [{"step": "Ir(MeCp)(cod)(g) → Ir(MeCp)(cod)*", "rev-vdW-DF2": [-1.29, 0.0, 3.6, 3.6, 3.5], "r²SCAN+rVV10": [-1.65, 0.0, 3.6, 3.6, 3.5], "optB88-vdW": [-1.37, 0.0, 3.6, 3.6, 3.5], "RPBE": [0.44, 0.44, -6.0, -5.1, -4.5]}, {"step": "Ir(MeCp)(cod)* → Ir(cyclo[CCH2CH2CHCHCH2CH2CH])(MeCp)* + H*", "note": "Its lowest proposed path had no saddle. Any further barrier is the height of a pose on that path over the lowest one.", "rev-vdW-DF2": [-2.64, 10.0, 10.4, 10.7], "r²SCAN+rVV10": [-3.0, 0.13, 12.0, 12.0, 12.1], "optB88-vdW": [-2.48, 0.55, 7.5, 8.3, 8.9], "RPBE": [-1.18, 1.57, -3.4, -0.6, 1.3], "log10_prefactor": 13.1}, {"step": "Ir(cyclo[CCH2CH2CHCHCH2CH2CH])(MeCp)* → Ir(MeCp)* + cyclo[CCH2CH2CHCHCH2CH2CH]*", "note": "Its top isn't a converged saddle, but is held where a learned potential's was.", "rev-vdW-DF2": [0.08, 1.78, -4.5, -1.2, 1.1], "r²SCAN+rVV10": [0.06, 1.84, -5.1, -1.7, 0.7], "optB88-vdW": [0.09, 1.72, -3.8, -0.7, 1.6], "RPBE": [-0.41, 1.53, -1.9, 0.9, 2.9], "log10_prefactor": 14.4}, {"step": "cyclo[CCH2CH2CHCHCH2CH2CH]* → cyclo[CCH2CH2CHCCH2CH2CH]* + H*", "rev-vdW-DF2": [-0.47, 0.14, 12.6, 12.7, 12.7], "r²SCAN+rVV10": [-0.57, 0.07, 13.0, 13.1, 13.1], "optB88-vdW": [-0.37, 0.25, 11.4, 11.7, 11.8], "RPBE": [-0.28, 0.3, 10.9, 11.2, 11.5], "bonds_at_the_saddle": "C–H 1.40 Å", "log10_prefactor": 13.9}, {"step": "cyclo[CCH2CH2CHCCH2CH2CH]* → cyclo[CCH2CH2CHCCHCH2CH]* + H*", "rev-vdW-DF2": [-0.38, 0.32, 10.5, 11.0, 11.3], "r²SCAN+rVV10": [-0.43, 0.3, 10.7, 11.1, 11.4], "optB88-vdW": [-0.33, 0.41, 9.6, 10.2, 10.7], "RPBE": [-0.3, 0.4, 9.7, 10.3, 10.7], "bonds_at_the_saddle": "C–H 1.51 Å", "log10_prefactor": 13.8}, {"step": "cyclo[CCH2CH2CHCCHCH2CH]* → cyclo[CCCH2CH2CCHCH2CH]* + H*", "rev-vdW-DF2": [-0.29, 0.32, 10.6, 11.1, 11.4], "r²SCAN+rVV10": [-0.42, 0.21, 11.7, 12.0, 12.2], "optB88-vdW": [-0.24, 0.41, 9.7, 10.3, 10.8], "RPBE": [-0.27, 0.36, 10.2, 10.8, 11.2], "bonds_at_the_saddle": "C–H 1.46 Å", "log10_prefactor": 13.9}, {"step": "cyclo[CCCH2CH2CCHCH2CH]* → cyclo[CCCH2CH2CCCH2CH]* + H*", "rev-vdW-DF2": [-0.07, 0.69, 6.9, 8.0, 8.8], "r²SCAN+rVV10": [-0.18, 0.62, 7.6, 8.6, 9.3], "optB88-vdW": [-0.02, 0.77, 6.0, 7.3, 8.2], "RPBE": [-0.04, 0.74, 6.3, 7.5, 8.4], "bonds_at_the_saddle": "C–H 1.39 Å", "log10_prefactor": 14.0}, {"step": "cyclo[CCCH2CH2CCCH2CH]* → CCH2CH2CCCH2CHC*", "rev-vdW-DF2": [-0.8, 1.03, 2.8, 4.6, 5.9], "r²SCAN+rVV10": [-0.93, 1.01, 2.9, 4.7, 6.0], "optB88-vdW": [-0.78, 1.07, 2.3, 4.3, 5.6], "RPBE": [-0.93, 1.03, 2.8, 4.6, 5.9], "bonds_at_the_saddle": "C–C 1.93 Å", "log10_prefactor": 13.6}, {"step": "CCH2CH2CCCH2CHC* → CCH2CH2CCCHCHC* + H*", "rev-vdW-DF2": [0.07, 1.09, 3.6, 5.4, 6.6], "r²SCAN+rVV10": [0.11, 1.2, 2.4, 4.3, 5.7], "optB88-vdW": [0.02, 1.11, 3.4, 5.1, 6.4], "RPBE": [0.02, 1.12, 3.2, 5.0, 6.3], "bonds_at_the_saddle": "C–H 1.46 Å", "log10_prefactor": 14.9}, {"step": "CCH2CH2CCCHCHC* → CCH2CH2C* + CCHCHC*", "rev-vdW-DF2": [-0.35, 1.54, -2.4, 0.3, 2.3], "r²SCAN+rVV10": [-0.51, 1.61, -3.2, -0.3, 1.7], "optB88-vdW": [-0.17, 1.6, -3.1, -0.3, 1.8], "RPBE": [-0.23, 1.59, -3.0, -0.1, 1.9], "bonds_at_the_saddle": "C–C 1.94 Å", "log10_prefactor": 13.9}, {"step": "Ir(MeCp)* → Ir(cyclo[C(CH2)CHCHCHCH])* + H*", "rev-vdW-DF2": [0.12, 0.96, 3.4, 4.9, 6.0], "r²SCAN+rVV10": [0.01, 1.03, 2.7, 4.4, 5.5], "optB88-vdW": [0.18, 0.98, 3.2, 4.8, 5.9], "RPBE": [0.49, 1.1, 1.9, 3.7, 5.0], "bonds_at_the_saddle": "C–H 1.94 Å", "log10_prefactor": 13.4}, {"step": "Ir(cyclo[C(CH2)CHCHCHCH])* → Ir* + cyclo[C(CH2)CHCHCHCH]*", "rev-vdW-DF2": [0.07, 1.01, 1.9, 3.5, 4.7], "r²SCAN+rVV10": [0.05, 1.06, 1.4, 3.1, 4.4], "optB88-vdW": [0.14, 1.14, 0.5, 2.4, 3.8], "RPBE": [0.63, 1.66, -5.0, -2.1, -0.1], "bonds_at_the_saddle": "Ir–C 2.20 Å", "log10_prefactor": 12.5}, {"step": "cyclo[C(CH2)CHCHCHCH]* → cyclo[C(CH)CHCHCHCH]* + H*", "rev-vdW-DF2": [0.59, 1.1, 2.6, 4.4, 5.7], "r²SCAN+rVV10": [0.54, 1.11, 2.6, 4.4, 5.7], "optB88-vdW": [0.68, 1.21, 1.4, 3.4, 4.9], "RPBE": [0.67, 1.19, 1.7, 3.7, 5.1], "bonds_at_the_saddle": "C–H 1.51 Å", "log10_prefactor": 14.1}, {"step": "cyclo[C(CH)CHCHCHCH]* → cyclo[C(C)CHCHCHCH]* + H*", "rev-vdW-DF2": [0.02, 0.63, 7.7, 8.7, 9.4], "r²SCAN+rVV10": [-0.04, 0.61, 8.0, 8.9, 9.6], "optB88-vdW": [0.08, 0.71, 6.9, 8.0, 8.8], "RPBE": [0.07, 0.69, 7.1, 8.2, 9.0], "bonds_at_the_saddle": "C–H 1.49 Å", "log10_prefactor": 14.3}, {"step": "cyclo[C(C)CHCHCHCH]* → cyclo[C(C)CCHCHCH]* + H*", "rev-vdW-DF2": [0.34, 0.98, 4.6, 6.3, 7.4], "r²SCAN+rVV10": [0.34, 1.02, 4.2, 5.9, 7.1], "optB88-vdW": [0.28, 0.96, 4.9, 6.5, 7.6], "RPBE": [0.17, 0.84, 6.1, 7.5, 8.5], "bonds_at_the_saddle": "C–H 1.47 Å", "log10_prefactor": 14.9}, {"step": "cyclo[C(C)CCHCHCH]* → CCHCHCHCC*", "rev-vdW-DF2": [-0.29, 0.95, 4.1, 5.8, 7.0], "r²SCAN+rVV10": [-0.3, 1.03, 3.2, 5.1, 6.4], "optB88-vdW": [-0.37, 0.93, 4.3, 6.0, 7.2], "RPBE": [-0.51, 0.8, 5.7, 7.1, 8.2], "bonds_at_the_saddle": "C–C 1.96 Å", "log10_prefactor": 14.2}, {"step": "CCHCHCHCC* → CCHCHCHC* + C*", "rev-vdW-DF2": [-0.56, 0.9, 4.0, 5.6, 6.7], "r²SCAN+rVV10": [-0.75, 0.92, 3.8, 5.4, 6.6], "optB88-vdW": [-0.4, 1.0, 3.0, 4.8, 6.0], "RPBE": [-0.23, 1.04, 2.5, 4.4, 5.7], "bonds_at_the_saddle": "C–C 1.92 Å", "log10_prefactor": 13.5}, {"step": "CCH2CH2C* → CCH2CHC* + H*", "rev-vdW-DF2": [0.28, 0.99, 3.7, 5.4, 6.5], "r²SCAN+rVV10": [0.16, 0.93, 4.4, 5.9, 6.9], "optB88-vdW": [0.35, 1.08, 2.8, 4.6, 5.9], "RPBE": [0.43, 1.15, 2.1, 4.0, 5.3], "bonds_at_the_saddle": "C–H 1.63 Å", "log10_prefactor": 14.1}, {"step": "CCH2CHC* → CCHCHC* + H*", "rev-vdW-DF2": [-0.14, 0.8, 5.8, 7.1, 8.0], "r²SCAN+rVV10": [-0.23, 0.75, 6.4, 7.6, 8.4], "optB88-vdW": [-0.08, 0.9, 4.8, 6.2, 7.3], "RPBE": [-0.02, 0.93, 4.5, 6.0, 7.0], "bonds_at_the_saddle": "C–H 1.47 Å", "log10_prefactor": 14.1}, {"step": "C* + H* → CH*", "times": "1/3", "rev-vdW-DF2": [-0.47, 0.63, 6.5, 7.6, 8.4], "r²SCAN+rVV10": [-0.37, 0.68, 6.0, 7.2, 8.1], "optB88-vdW": [-0.5, 0.66, 6.2, 7.3, 8.2], "RPBE": [-0.54, 0.62, 6.6, 7.7, 8.5], "bonds_at_the_saddle": "C–H 1.53 Å", "log10_prefactor": 13.2}, {"step": "CH* + C* → CHC*", "times": "1/3", "rev-vdW-DF2": [0.72, 1.44, -2.3, 0.4, 2.3], "r²SCAN+rVV10": [0.79, 1.53, -3.2, -0.4, 1.6], "optB88-vdW": [0.68, 1.41, -2.0, 0.6, 2.5], "RPBE": [0.65, 1.41, -2.0, 0.7, 2.5], "bonds_at_the_saddle": "C–C 2.29 Å", "log10_prefactor": 13.0}, {"step": "CHC* + C* → CCHC*", "times": "1/3", "rev-vdW-DF2": [-0.1, 1.11, 1.5, 3.5, 5.0], "r²SCAN+rVV10": [0.05, 1.27, -0.2, 2.1, 3.7], "optB88-vdW": [-0.11, 1.09, 1.7, 3.7, 5.1], "RPBE": [-0.14, 1.11, 1.4, 3.4, 4.9], "bonds_at_the_saddle": "C–C 2.21 Å", "log10_prefactor": 13.2}, {"step": "Ir* → Ir(s)", "reaction_energy_eV": {"rev-vdW-DF2": -1.83, "r²SCAN+rVV10": -1.93, "optB88-vdW": -1.73, "RPBE": -1.72}}, {"step": "H* + O* → OH*", "times": "35/3", "rev-vdW-DF2": [0.26, 1.18, 1.0, 3.1, 4.6], "r²SCAN+rVV10": [0.29, 1.33, -0.6, 1.8, 3.5], "optB88-vdW": [0.25, 1.21, 0.7, 2.9, 4.4], "RPBE": [0.2, 1.17, 1.1, 3.2, 4.7], "bonds_at_the_saddle": "O–H 1.43 Å", "log10_prefactor": 13.5}, {"step": "2 OH* → H2O* + O*", "times": "35/6", "rev-vdW-DF2": [-0.49, 0.0, 13.0, 13.1, 13.1], "r²SCAN+rVV10": [-0.47, 0.0, 13.0, 13.1, 13.1], "optB88-vdW": [-0.48, 0.0, 13.0, 13.1, 13.1], "RPBE": [-0.58, 0.0, 13.0, 13.1, 13.1], "bonds_at_the_saddle": "O–H 1.23 Å, H–O 1.20 Å", "log10_prefactor": 13.1}, {"step": "H2O* → H2O(g)", "times": "35/6", "rev-vdW-DF2": [0.53, 0.53, 10.0, 10.8, 11.3], "r²SCAN+rVV10": [0.7, 0.7, 8.2, 9.3, 10.1], "optB88-vdW": [0.52, 0.52, 10.1, 10.9, 11.4], "RPBE": [0.08, 0.08, 13.0, 13.1, 13.1], "log10_prefactor": 15.5}]}, {"dose": "O3", "sum": "CCHCHCHC* + 2 CCHCHC* + 75/2 O3(g) + 1/3 CCHC* → 14 CO2(g) + 75/2 O2(g) + 11/3 H2O(g) + 35/6 O*", "steps": [{"step": "CCHCHC* → CHCHC* + C*", "times": "2", "rev-vdW-DF2": [0.53, 1.65, -3.9, -0.9, 1.2], "r²SCAN+rVV10": [0.42, 1.69, -4.3, -1.3, 0.9], "optB88-vdW": [0.54, 1.65, -4.0, -0.9, 1.2], "RPBE": [0.57, 1.69, -4.3, -1.2, 0.9], "bonds_at_the_saddle": "C–C 2.13 Å", "log10_prefactor": 13.6}, {"step": "O3(g) → O3*", "times": "75/2", "rev-vdW-DF2": [-2.67, 0.0, 5.1, 5.0, 5.0], "r²SCAN+rVV10": [-3.07, 0.0, 5.1, 5.0, 5.0], "optB88-vdW": [-2.73, 0.0, 5.1, 5.0, 5.0], "RPBE": [-1.75, 0.0, 5.1, 5.0, 5.0]}, {"step": "CCHC* → CHC* + C*", "times": "1/3", "rev-vdW-DF2": [0.1, 1.2, 1.4, 3.6, 5.1], "r²SCAN+rVV10": [-0.05, 1.22, 1.3, 3.5, 5.0], "optB88-vdW": [0.11, 1.19, 1.5, 3.7, 5.2], "RPBE": [0.14, 1.25, 0.9, 3.2, 4.8], "bonds_at_the_saddle": "C–C 2.21 Å", "log10_prefactor": 14.2}, {"step": "O3* → O2* + O*, with no saddle by assumption", "times": "75/2", "note": "Many starts of O3* fell apart as they relaxed on the learned potential PET-MAD, so the simulation lets it split and rejoin with no saddle, beside any path that has one. DFT didn't test that.", "reaction_energy_eV": {"rev-vdW-DF2": -2.21, "r²SCAN+rVV10": -2.34, "optB88-vdW": -2.23, "RPBE": -2.12}}, {"step": "O2* → O2(g)", "times": "75/2", "rev-vdW-DF2": [1.59, 1.59, 0.3, 3.2, 5.1], "r²SCAN+rVV10": [1.55, 1.55, 0.8, 3.6, 5.5], "optB88-vdW": [1.61, 1.61, 0.2, 3.0, 5.0], "RPBE": [0.87, 0.87, 8.0, 9.5, 10.5], "log10_prefactor": 17.2}, {"step": "CCHCHCHC* + O* → CCHCH(O)CHC*", "rev-vdW-DF2": [0.71, 1.25, -1.2, 1.1, 2.8], "r²SCAN+rVV10": [0.72, 1.4, -2.8, -0.2, 1.6], "optB88-vdW": [0.77, 1.26, -1.2, 1.1, 2.7], "RPBE": [0.76, 1.26, -1.3, 1.0, 2.7], "bonds_at_the_saddle": "C–O 2.01 Å", "log10_prefactor": 12.1}, {"step": "CCHCH(O)CHC* → CCHCHO* + CHC*", "rev-vdW-DF2": [0.11, 0.87, 5.2, 6.7, 7.8], "r²SCAN+rVV10": [0.01, 0.9, 4.9, 6.5, 7.6], "optB88-vdW": [0.09, 0.84, 5.5, 7.0, 8.0], "RPBE": [-0.01, 0.87, 5.2, 6.8, 7.9], "bonds_at_the_saddle": "C–C 2.26 Å", "log10_prefactor": 14.4}, {"step": "CCHCHO* → CCHCO* + H*", "times": "3", "rev-vdW-DF2": [-0.08, 0.65, 7.9, 8.9, 9.6], "r²SCAN+rVV10": [-0.07, 0.68, 7.5, 8.5, 9.3], "optB88-vdW": [-0.04, 0.71, 7.1, 8.3, 9.1], "RPBE": [-0.16, 0.56, 8.8, 9.6, 10.2], "bonds_at_the_saddle": "C–H 1.46 Å", "log10_prefactor": 14.5}, {"step": "CCHCO* → CHC* + CO*", "times": "3", "rev-vdW-DF2": [-0.43, 0.69, 6.9, 8.1, 8.9], "r²SCAN+rVV10": [-0.61, 0.68, 7.0, 8.2, 9.0], "optB88-vdW": [-0.43, 0.67, 7.1, 8.3, 9.1], "RPBE": [-0.52, 0.69, 6.9, 8.2, 9.0], "bonds_at_the_saddle": "C–C 2.06 Å", "log10_prefactor": 14.2}, {"step": "CHCHC* + O* → CCHCHO*", "times": "2", "rev-vdW-DF2": [-0.27, 1.24, 0.0, 2.3, 3.9], "r²SCAN+rVV10": [-0.21, 1.4, -1.7, 0.9, 2.7], "optB88-vdW": [-0.34, 1.2, 0.5, 2.7, 4.2], "RPBE": [-0.44, 1.25, 0.0, 2.3, 3.9], "bonds_at_the_saddle": "C–O 2.19 Å", "log10_prefactor": 13.2}, {"step": "CHC* + O* → CHCO*", "times": "13/3", "rev-vdW-DF2": [-0.66, 1.32, -1.1, 1.3, 3.0], "r²SCAN+rVV10": [-0.48, 1.48, -2.9, -0.1, 1.8], "optB88-vdW": [-0.74, 1.29, -0.9, 1.5, 3.2], "RPBE": [-0.95, 1.3, -1.0, 1.5, 3.1], "bonds_at_the_saddle": "C–O 2.00 Å", "log10_prefactor": 12.9}, {"step": "CHCO* → CO* + CH*", "times": "13/3", "rev-vdW-DF2": [-1.31, 0.41, 9.4, 10.1, 10.6], "r²SCAN+rVV10": [-1.49, 0.37, 9.9, 10.5, 10.9], "optB88-vdW": [-1.3, 0.44, 9.2, 9.9, 10.4], "RPBE": [-1.37, 0.39, 9.6, 10.3, 10.8], "bonds_at_the_saddle": "C–C 1.66 Å", "log10_prefactor": 13.7}, {"step": "CH* + O* → HCO*", "times": "13/3", "rev-vdW-DF2": [0.29, 1.7, -4.9, -1.7, 0.5], "r²SCAN+rVV10": [0.35, 1.84, -6.3, -2.9, -0.5], "optB88-vdW": [0.21, 1.69, -4.7, -1.6, 0.6], "RPBE": [0.12, 1.67, -4.5, -1.4, 0.8], "bonds_at_the_saddle": "C–O 1.88 Å", "log10_prefactor": 13.2}, {"step": "HCO* → CO* + H*", "times": "13/3", "rev-vdW-DF2": [-1.07, 0.51, 8.8, 9.6, 10.2], "r²SCAN+rVV10": [-1.16, 0.61, 7.7, 8.8, 9.5], "optB88-vdW": [-1.07, 0.5, 8.9, 9.7, 10.3], "RPBE": [-1.24, 0.36, 10.4, 10.9, 11.3], "bonds_at_the_saddle": "C–H 1.18 Å", "log10_prefactor": 14.1}, {"step": "C* + O* → CO*", "times": "7/3", "rev-vdW-DF2": [-1.25, 1.87, -6.5, -3.0, -0.6], "r²SCAN+rVV10": [-1.18, 2.06, -8.5, -4.7, -2.0], "optB88-vdW": [-1.36, 1.87, -6.5, -3.0, -0.6], "RPBE": [-1.66, 1.83, -6.0, -2.6, -0.3], "bonds_at_the_saddle": "C–O 1.82 Å", "log10_prefactor": 13.4}, {"step": "CO* + O* → CO2*", "times": "14", "rev-vdW-DF2": [0.8, 1.28, -0.9, 1.5, 3.2], "r²SCAN+rVV10": [0.99, 1.42, -2.3, 0.4, 2.2], "optB88-vdW": [0.75, 1.3, -1.0, 1.4, 3.0], "RPBE": [0.36, 1.35, -1.5, 1.0, 2.7], "bonds_at_the_saddle": "O–C 1.76 Å", "log10_prefactor": 12.8}, {"step": "CO2* → CO2(g)", "times": "14", "rev-vdW-DF2": [0.17, 0.17, 12.3, 12.5, 12.6], "r²SCAN+rVV10": [0.26, 0.26, 11.4, 11.7, 11.9], "optB88-vdW": [0.22, 0.22, 11.8, 12.0, 12.2], "RPBE": [-0.1, 0.0, 13.0, 13.1, 13.1], "log10_prefactor": 14.0}, {"step": "H* + O* → OH*", "times": "22/3", "values": "as above"}, {"step": "2 OH* → H2O* + O*", "times": "11/3", "values": "as above"}, {"step": "H2O* → H2O(g)", "times": "11/3", "values": "as above"}]}]}, "competing_reactions": {"fastest_steps_of_each_reactant_and_ligand": {"Ir(MeCp)(cod)*": [{"step": "Ir(MeCp)(cod)* → Ir(cyclo[CCH2CH2CHCHCH2CH2CH])(MeCp)* + H*", "values": "as above"}, {"step": "Ir(MeCp)(cod)* → Ir(cyclo[C(CH2)CHCHCHCH])(cod)* + H*", "rev-vdW-DF2": [-2.85, 0.61, 6.8, 7.9, 8.7], "r²SCAN+rVV10": [-3.22, 0.57, 7.2, 8.2, 8.9], "optB88-vdW": [-2.68, 0.7, 5.8, 7.1, 8.0], "RPBE": [-1.47, 0.61, 6.7, 7.9, 8.6], "bonds_at_the_saddle": "C–H 1.43 Å", "log10_prefactor": 13.2}, {"step": "Ir(MeCp)(cod)* + O* → Ir(cod)* + cyclo[C(CH3)(O)CHCHCHCH]*", "note": "Its top isn't a converged saddle, but is held where a learned potential's was.", "rev-vdW-DF2": [-2.44, 0.48, 6.5, 7.4, 8.1], "r²SCAN+rVV10": [-2.66, 0.44, 7.0, 7.8, 8.4], "optB88-vdW": [-2.36, 0.45, 6.9, 7.8, 8.4], "RPBE": [-1.72, 1.32, -2.4, 0.1, 1.8], "log10_prefactor": 11.7}, {"step": "Ir(MeCp)(cod)* → Ir(MeCp)(cod)(g)", "rev-vdW-DF2": [1.29, 1.29, 4.1, 6.5, 8.2], "r²SCAN+rVV10": [1.65, 1.65, 0.3, 3.4, 5.6], "optB88-vdW": [1.37, 1.37, 3.3, 5.9, 7.6], "RPBE": [-0.44, 0.0, 13.0, 13.1, 13.1], "log10_prefactor": 17.9}], "O3*": [{"step": "O3* → O2* + O*", "note": "Its lowest proposed path had no saddle. Any further barrier is the height of a pose on that path over the lowest one.", "rev-vdW-DF2": [-2.21, 0.0, 12.6, 12.5, 12.5], "r²SCAN+rVV10": [-2.34, 0.0, 12.9, 12.9, 12.8], "optB88-vdW": [-2.23, 0.0, 12.8, 12.8, 12.7], "RPBE": [-2.12, 0.04, 12.0, 12.1, 12.1], "log10_prefactor": 12.5}, {"step": "O3* → O3(g)", "rev-vdW-DF2": [2.67, 2.67, -11.4, -6.6, -3.2], "r²SCAN+rVV10": [3.07, 3.07, -15.6, -10.0, -6.2], "optB88-vdW": [2.73, 2.73, -12.0, -7.1, -3.6], "RPBE": [1.75, 1.75, -1.5, 1.6, 3.7], "log10_prefactor": 16.9}], "(MeCp)*": [{"step": "(MeCp)* → cyclo[C(CH2)CHCHCHCH]* + H*", "rev-vdW-DF2": [-0.49, 0.51, 9.1, 9.9, 10.4], "r²SCAN+rVV10": [-0.62, 0.43, 9.9, 10.5, 11.0], "optB88-vdW": [-0.43, 0.61, 8.0, 9.0, 9.6], "RPBE": [-0.32, 0.66, 7.5, 8.5, 9.3], "bonds_at_the_saddle": "C–H 1.38 Å", "log10_prefactor": 14.3}, {"step": "(MeCp)* + O* → cyclo[C(CH2)CHCHCHCH]* + OH*", "rev-vdW-DF2": [-0.23, 1.1, 2.5, 4.3, 5.6], "r²SCAN+rVV10": [-0.33, 1.15, 2.0, 3.9, 5.2], "optB88-vdW": [-0.18, 1.11, 2.4, 4.3, 5.5], "RPBE": [-0.12, 1.13, 2.2, 4.0, 5.4], "bonds_at_the_saddle": "C–H 1.46 Å, H–O 1.13 Å", "log10_prefactor": 14.0}], "cod*": [{"step": "cod* → cyclo[CCH2CH2CHCHCH2CH2CH]* + H*", "rev-vdW-DF2": [-0.43, 0.13, 12.6, 12.6, 12.6], "r²SCAN+rVV10": [-0.46, 0.09, 13.0, 12.9, 12.9], "optB88-vdW": [-0.35, 0.25, 11.3, 11.5, 11.7], "RPBE": [-0.35, 0.22, 11.5, 11.8, 11.9], "bonds_at_the_saddle": "C–H 1.46 Å", "log10_prefactor": 13.7}, {"step": "cod* + O* → cyclo[CCH2CH2CHCHCH2CH2CH]* + OH*", "rev-vdW-DF2": [-0.17, 0.96, 4.2, 5.8, 6.9], "r²SCAN+rVV10": [-0.17, 1.04, 3.4, 5.1, 6.3], "optB88-vdW": [-0.1, 1.01, 3.7, 5.4, 6.5], "RPBE": [-0.15, 1.02, 3.6, 5.2, 6.4], "bonds_at_the_saddle": "C–H 1.33 Å, H–O 1.28 Å", "log10_prefactor": 14.2}, {"step": "cod* → cod(g)", "rev-vdW-DF2": [2.07, 2.07, -2.9, 0.9, 3.6], "r²SCAN+rVV10": [2.54, 2.54, -7.9, -3.2, 0.1], "optB88-vdW": [1.95, 1.95, -1.6, 2.0, 4.5], "RPBE": [-0.05, 0.0, 13.0, 13.1, 13.1], "log10_prefactor": 19.2}]}, "the_precursor_alone": {"about": "One dose and purge of the precursor on the clean face at 400 °C, in rev-vdW-DF2's simulation.", "gases_given_off_less_taken_up_per_nm2": {"H2(g)": 7.5, "Ir(MeCp)(cod)(g)": -1.3, "cyclo[C(CH2)CHCHCHCH](g)": 0.049}, "left_on_each_nm2": {"CCHCHC*": 2.9, "CCHCHCHC*": 1.3}, "one_of_its_routes": "Ir(MeCp)(cod)(g) → Ir(s) + CCHCHCHC* + 9/4 CCHCHC* + 23/4 H2(g)", "steps": [{"step": "Ir(MeCp)(cod)(g) → Ir(MeCp)(cod)*", "values": "as above"}, {"step": "Ir(MeCp)(cod)* → Ir(cyclo[CCH2CH2CHCHCH2CH2CH])(MeCp)* + H*", "values": "as above"}, {"step": "Ir(cyclo[CCH2CH2CHCHCH2CH2CH])(MeCp)* → Ir(MeCp)* + cyclo[CCH2CH2CHCHCH2CH2CH]*", "values": "as above"}, {"step": "cyclo[CCH2CH2CHCHCH2CH2CH]* → cyclo[CCH2CH2CHCCH2CH2CH]* + H*", "values": "as above"}, {"step": "cyclo[CCH2CH2CHCCH2CH2CH]* → cyclo[CCH2CH2CHCCHCH2CH]* + H*", "values": "as above"}, {"step": "cyclo[CCH2CH2CHCCHCH2CH]* → cyclo[CCCH2CH2CCHCH2CH]* + H*", "values": "as above"}, {"step": "cyclo[CCCH2CH2CCHCH2CH]* → cyclo[CCCH2CH2CCCH2CH]* + H*", "values": "as above"}, {"step": "cyclo[CCCH2CH2CCCH2CH]* → CCH2CH2CCCH2CHC*", "values": "as above"}, {"step": "CCH2CH2CCCH2CHC* → CCH2CH2CCCHCHC* + H*", "values": "as above"}, {"step": "CCH2CH2CCCHCHC* → CCH2CH2C* + CCHCHC*", "values": "as above"}, {"step": "Ir(MeCp)* → Ir(cyclo[C(CH2)CHCHCHCH])* + H*", "values": "as above"}, {"step": "Ir(cyclo[C(CH2)CHCHCHCH])* → Ir* + cyclo[C(CH2)CHCHCHCH]*", "values": "as above"}, {"step": "cyclo[C(CH2)CHCHCHCH]* → cyclo[C(CH)CHCHCHCH]* + H*", "values": "as above"}, {"step": "cyclo[C(CH)CHCHCHCH]* → cyclo[C(C)CHCHCHCH]* + H*", "values": "as above"}, {"step": "cyclo[C(C)CHCHCHCH]* → cyclo[C(C)CCHCHCH]* + H*", "values": "as above"}, {"step": "cyclo[C(C)CCHCHCH]* → CCHCHCHCC*", "values": "as above"}, {"step": "CCHCHCHCC* → CCHCHCHC* + C*", "values": "as above"}, {"step": "CCH2CH2C* → CCH2CHC* + H*", "values": "as above"}, {"step": "CCH2CHC* → CCHCHC* + H*", "values": "as above"}, {"step": "C* + H* → CH*", "times": "1/2", "values": "as above"}, {"step": "CH* + C* → CHC*", "times": "1/4", "values": "as above"}, {"step": "CHC* + CH* → CHCHC*", "times": "1/4", "rev-vdW-DF2": [0.0, 1.27, -0.5, 1.8, 3.4], "r²SCAN+rVV10": [0.08, 1.4, -1.9, 0.7, 2.5], "optB88-vdW": [-0.05, 1.25, -0.3, 2.0, 3.6], "RPBE": [-0.01, 1.27, -0.6, 1.8, 3.4], "bonds_at_the_saddle": "C–C 2.00 Å", "log10_prefactor": 13.0}, {"step": "CHCHC* + C* → CCHCHC*", "times": "1/4", "rev-vdW-DF2": [-0.53, 1.12, 1.2, 3.2, 4.7], "r²SCAN+rVV10": [-0.42, 1.27, -0.4, 1.9, 3.6], "optB88-vdW": [-0.54, 1.12, 1.2, 3.3, 4.7], "RPBE": [-0.57, 1.12, 1.2, 3.3, 4.7], "bonds_at_the_saddle": "C–C 2.13 Å", "log10_prefactor": 13.1}, {"step": "2 H* → H2*", "times": "23/4", "rev-vdW-DF2": [0.96, 1.01, 4.0, 6.0, 7.3], "r²SCAN+rVV10": [1.18, 1.19, 2.2, 4.4, 6.0], "optB88-vdW": [0.88, 0.95, 4.7, 6.5, 7.8], "RPBE": [0.77, 0.93, 4.9, 6.7, 7.9], "bonds_at_the_saddle": "H–H 0.76 Å", "log10_prefactor": 14.9}, {"step": "H2* → H2(g)", "times": "23/4", "rev-vdW-DF2": [0.05, 0.05, 11.1, 11.0, 11.0], "r²SCAN+rVV10": [0.06, 0.06, 11.0, 10.9, 10.9], "optB88-vdW": [0.06, 0.06, 11.0, 10.9, 10.9], "RPBE": [-0.02, 0.0, 11.8, 11.6, 11.5], "log10_prefactor": 11.4}, {"step": "Ir* → Ir(s)", "values": "as above"}]}, "by_thermodynamics": {"about": "Each reactant's most favourable overall reaction by itself or with the film, whatever its rate, among the calculated solids and this network's gases, by rev-vdW-DF2's free energy at 300 °C.", "Ir(MeCp)(cod)": {"reaction": "Ir(MeCp)(cod)(g) → Ir(s) + 37/4 C(s) + 19/4 CH4(g)", "electronic energy, and free energy at 200, 300 and 400 °C with each gas at 1 bar, in eV": {"rev-vdW-DF2": [-5.68, -8.34, -8.84, -9.31], "r²SCAN+rVV10": [-5.86, -8.53, -9.02, -9.5], "optB88-vdW": [-5.87, -8.53, -9.03, -9.5], "RPBE": [-5.0, -7.67, -8.16, -8.64]}, "agreement": "The functionals agree on the sign at 300 °C, where they differ by up to 0.87 eV, or 10% of its mean size."}, "O3": {"reaction": "3/2 Ir(s) + O3(g) → 3/2 IrO2(s)", "electronic energy, and free energy at 200, 300 and 400 °C with each gas at 1 bar, in eV": {"rev-vdW-DF2": [-5.52, -4.38, -4.16, -3.93], "r²SCAN+rVV10": [-6.27, -5.12, -4.9, -4.68], "optB88-vdW": [-5.96, -4.81, -4.59, -4.37], "RPBE": [-4.19, -3.04, -2.82, -2.6]}, "agreement": "The functionals agree on the sign at 300 °C, where they differ by up to 2.08 eV, or 51% of its mean size."}}, "decomposition_in_the_gas": {"method": "Single points in Gaussian bases in our DFT code, on PBE0-D3(BJ) structures, for the single steps that a search with the learned potential OrbMol-v2 found likeliest. Saddles have transition-state theory's rates, and bonds that break without one a ceiling, from rejoining at every collision. The rates are for 10 Pa of the vapour in 100 Pa of N2, and are forward ones alone, so less is lost where the products rejoin. Surfaces, chains and routes of several steps aren't counted, and can be far faster. Against 5 measured rates of silanes' and aluminium alkyls' eliminations at high pressure, the rates were off by a mean factor of 18.1 in ωB97M-V, 19.8 in PBE0-D3(BJ) and 86.0 in r²SCAN-D4. As free-energy barriers, in ωB97M-V, 8 differences between them of over 0.2 eV (0.68 on average) were 29% off, and 100% had the right sign. So ωB97M-V missed our pass mark (tenfold, with differences under 50% off and 85% right in sign). No transition metal's rate was checked, nor the slowing at low pressure. These rates aren't in the simulation.", "Ir(MeCp)(cod)": {"fastest_at_400_°C": "Ir(MeCp)(cod) → Ir(cyclo[CH2CH2CHCHCH2CHCHCH])(MeCp) + H", "doubts": ["A cyclic diene can pass its hydrogens to the metal and on to another ligand, or lose them as H2, in several steps, which the total lacks."], "log10 of a ceiling on the calculated channels' forward rate per second at 200, 300 and 400 °C": {"ωB97M-V": [-23.8, -17.2, -12.4], "PBE0-D3(BJ)": [-21.4, -15.3, -10.9], "r²SCAN-D4": [-20.0, -14.2, -10.0], "ωB97M(2)": [-23.6, -16.8, -12.2]}}, "O3": {"fastest_at_400_°C": "O3 → O2 + O", "log10 of a ceiling on the calculated channels' forward rate per second at 200, 300 and 400 °C": {"ωB97M-V": [0.5, 1.8, 2.7], "PBE0-D3(BJ)": [0.5, 1.8, 2.7], "r²SCAN-D4": [-1.4, 0.2, 1.4], "ωB97M(2)": [0.3, 1.6, 2.5], "CCSD(T)": [-1.6, 0.1, 1.3]}}}}, "simulated_growth": {"about": "Simulated every 25 °C. Growth is the metal's atoms a nm² in the last cycle, and counts from 0.15. It's unlimited, as in chemical vapour deposition, if it's over 30 or if a dose of the precursor by itself still deposits over a quarter as much after 200 to 1,900 s of it, on the shared steps, which lack any traps or routes that this cycle's add. That deposit may then still be changing, by tenfold or more. What one reactant deposits otherwise is named at about that share, and etching is a net loss of the metal. Such rates assume an endless supply of gas. Self-limited growth needn't be saturated, since the cycle may clear the residues that stop a reactant by itself. A window is where growth is self-limited, the metal's share of the deposit is within 9 at.% of the film's, the precursor doesn't go on depositing with its residues, and no foreign solid is named. One is named only if it's favoured at the end of every dose (in unlimited growth, of the precursor's), among the elements and the incomplete set of compounds, nearly all binary, that were calculated. The face also has to hold over one atom a nm² of each of its foreign elements, even if only in whole ligands, so a solid may be favoured within a window too. Of several, the one that gains most for each of its atoms is named, though another may be more stable. Wherever growth passed those tests as self-limited, up to five cycles were also run with the precursor's dose 100 times as long, and likewise with that of any co-reactant with Al or Zn. The precursor's part of a deposit is its metal, and that co-reactant's is all the rest. Unless that part was then under 4.5 atoms a nm², or under 7.5 times the usual growth, whole runs followed with the dose 10 and 100 times as long, and one that swings gives its mean. A rise from one length to the next is steep if each usual dose's length adds over 0.15 atoms a nm², and over a quarter of the usual growth. Growth doesn't count as self-limited where that part passes 45 atoms a nm² (80 for the precursor on a metal, with a co-reactant of Si or B, or with one of Al or Zn where the precursor alone deposits under 0.15) with or after a steep rise, even if it then levels off. Where the hundredfold dose gave under 45, but over 13.5 and over 22.5 times the usual growth, a dose 1,000 times as long was run too, which counts only if its own rise is steep. All those runs start from the clean face, which a longer dose can poison sooner, so a rise can be missed. The amounts are given up to 400 °C, and not for the further runs. All four functionals put every checked deposition from a halide, a carbonyl or RuO4 too far uphill, by about half of its enthalpy's mean size, so a lack of growth, or etching, may be false even where they agree.", "doubt": "The precursor's carbon has no sink in the model's main runs, so any that stays shuts the face, and limits the growth by assumption. A lack of deposition by the precursor alone, or a window's upper end, is therefore no sign that it's stable. In the other limit, if its carbon can also become graphite with no barrier, which may be too easy, the precursor alone first goes on depositing at 400 °C in rev-vdW-DF2. Only bare C atoms and chains become graphite, so any other fragments can jam the face, and delay that by over 100 K. IrO2 or IrO3 leaves as fast as its vapour pressure in the model allows at 325 to 350 and 425 to 650 °C in rev-vdW-DF2; 500 to 650 °C in r²SCAN+rVV10; 325 to 650 °C in optB88-vdW. That rate is an upper bound, and the pressure can be several powers of ten off, so any etching, onset or end of growth there is unsure. Up to 400 °C the film is etched as IrO3 in only some functionals (400 °C in rev-vdW-DF2; 400 °C in optB88-vdW; 50 to 400 °C in RPBE), so that may be their error. At 50 °C that gas's vapour pressure is about 1e-21 Pa in rev-vdW-DF2, 1e-30 Pa in r²SCAN+rVV10, 1e-22 Pa in optB88-vdW and 1e2 Pa in RPBE. Near or below the simulated amounts of O*, DFT's layers rebuild the face or react, so their saturation is unsure, and a real face may go on reacting. Whether rev-vdW-DF2 has a window rests on which adsorbates are assumed to crowd each other.", "rev-vdW-DF2": {"outcomes": {"50 to 275 °C": "no growth of Ir, with solid IrO2 favoured", "300 to 375 °C": "self-limited growth", "400 to 650 °C": "etching"}, "°C": [100, 150, 200, 250, 300, 350, 400], "Ir in a cycle": [0, 0, 0, 0, 0.44, 1.1, -0.45], "Ir from the precursor alone, with no sink for its carbon": [0, 0, 0, 0.013, 0, 0, 0], "Ir from the precursor alone, if its residues can form solids, and its carbon graphite, with no barrier": [0, 0, 0, 0.013, 0, 0, 0.7], "C left in broken ligands by its first dose": [12, 12, 12, 12, 15, 18, 18], "at_275_°C_where_the_cycles_give_no_growth": {"left_on_each_nm2": {"O*": 10, "CCHCHC*": 4.3}}}, "r²SCAN+rVV10": {"outcomes": {"50 to 300 °C": "no growth of Ir, with solid IrO2 favoured", "325 to 550 °C": "self-limited growth", "575 to 650 °C": "etching"}, "°C": [100, 150, 200, 250, 300, 350, 400], "Ir in a cycle": [0, 0, 0, 0.0085, 0, 1.3, 1.3], "Ir from the precursor alone, with no sink for its carbon": [0, 0, 0, 0, 0, 0, 0], "Ir from the precursor alone, if its residues can form solids, and its carbon graphite, with no barrier": [0, 0, 0, 0.005, 0, 0, 0.67], "C left in broken ligands by its first dose": [12, 12, 12, 12, 13, 18, 18], "at_300_°C_where_the_cycles_give_no_growth": {"left_on_each_nm2": {"O*": 13, "CCHCHC*": 4.3}, "most_limiting_step": "None was confirmed. Making Ir(cyclo[CCH2CH2CHCHCH2CH2CH])* → Ir* + cyclo[CCH2CH2CHCHCH2CH2CH]* ten times faster both ways raises the growth a few cycles later from 3.9e-05 to 0.00019, the most of 3 tried that pile up no residue, but that gain fades. Over the last 20 of 200 more cycles the mean growth is 5.3e-06 with that haste, and 9.2e-06 without. No other step was followed so long."}}, "optB88-vdW": {"outcomes": {"50 to 275 °C": "no growth of Ir, with solid IrO2 favoured", "300 to 375 °C": "self-limited growth", "400 to 650 °C": "etching"}, "°C": [100, 150, 200, 250, 300, 350, 400], "Ir in a cycle": [0, 0, 0, 0, 0.6, 1.4, -0.66], "Ir from the precursor alone, with no sink for its carbon": [0, 0, 0, 0.015, 0, 0, 0], "Ir from the precursor alone, if its residues can form solids, and its carbon graphite, with no barrier": [0, 0, 0, 0.017, 0, 0, 0], "C left in broken ligands by its first dose": [12, 12, 12, 13, 19, 20, 20], "at_275_°C_where_the_cycles_give_no_growth": {"left_on_each_nm2": {"O*": 9.3, "CCHCHC*": 3.6, "CCH2CH2CCCHCHC*": 0.095, "Ir(cyclo[CCH2CH2CHCHCH2CH2CH])(MeCp)*": 0.061}, "most_limiting_step": "CCHCHC* → CHCHC* + C*, in the dose and purge of O3. Its barrier on the bare face is 1.65 eV. Made ten times faster both ways, it raises the growth a few cycles later from 0.12 to 0.49, the most of 63 tried that pile up no residue. Over the last 20 of 200 more cycles the mean growth is 0.49 with that haste, and 0.12 without."}}, "RPBE": {"outcomes": {"50 °C": "etching, with solid IrO2 favoured", "75 to 650 °C": "etching"}, "°C": [100, 150, 200, 250, 300, 350, 400], "Ir in a cycle": [-1.6, -6200000, -5800000, -5500000, -5300000, -5100000, -4900000], "Ir from the precursor alone, with no sink for its carbon": [0, 0, 0, 0, 0, 0, 0], "Ir from the precursor alone, if its residues can form solids, and its carbon graphite, with no barrier": [0, 0, 0, 0, 0, 0, 0], "C left in broken ligands by its first dose": [0, 0, 0, 0, 0, 0, 0]}, "rev-vdW-DF2, if every adsorbate crowds every other": {"50 to 175 °C": "no growth of Ir", "200 to 275 °C": "no growth of Ir, with solid IrO2 favoured", "300 to 325 °C": "no growth of Ir, with solid C favoured", "350 °C": "etching, with solid C favoured", "375 to 450 °C": "no growth of Ir, with solid C favoured", "475 to 650 °C": "etching, with solid C favoured"}}, "one_simulated_cycle": {"about": "Cycle 5 of rev-vdW-DF2's simulation at 350 °C, on each nm². Only the largest amounts are given.", "doses": [{"dose": "Ir(MeCp)(cod)", "gases_given_off_less_taken_up": {"H2O(g)": 5.7, "H2(g)": 2.1, "Ir(MeCp)(cod)(g)": -1.3, "CO2(g)": 0.34, "CO(g)": 0.041, "cyclo[C(CH2)CHCHCHCH](g)": 0.023}, "left_after_its_purge": {"CCHCHC*": 2.6, "O*": 1.5, "CCHCHCHC*": 1.3, "CHCCHC*": 0.17, "CCHC*": 0.11}}, {"dose": "O3", "gases_given_off_less_taken_up": {"O2(g)": 5600000, "O3(g)": -3700000, "CO2(g)": 18, "H2O(g)": 4.9, "CO(g)": 0.5, "IrO3(g)": 0.23, "H2(g)": 0.013}, "left_after_its_purge": {"O*": 7.9}}]}, "simulated_window_up_to_400_°C": {"rev-vdW-DF2": "300 to 375 °C", "r²SCAN+rVV10": "325 to 400 °C", "optB88-vdW": "300 to 375 °C", "RPBE": "none", "agreement": "The functionals disagree on whether there is one.", "rev-vdW-DF2, if every adsorbate crowds every other": "none", "rev-vdW-DF2, if the steps whose tops weren't found have no barrier": "300 to 375 °C", "what the precursor's own deposition leaves of each window if its carbon can also become graphite with no barrier": {"rev-vdW-DF2": "300 to 375 °C", "r²SCAN+rVV10": "325 to 375 °C", "optB88-vdW": "300 to 375 °C"}, "caveat": "Within rev-vdW-DF2's window, a long dose of the precursor by itself favours solid C. It might go on decomposing on that solid, which the model can't show, so a real window may end far lower.", "solids_within_a_cycle": "At 350 °C rev-vdW-DF2 favours solid C after Ir(MeCp)(cod), by 0.85 eV an atom; and IrO2 after O3, by 0.95 eV an atom. The model keeps such atoms on top, for another dose to remove, so a real film may be less pure, or that solid."}}